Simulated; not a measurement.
{"formula": "Sr4VMoO8", "space_group": "C2/m", "property": "magnetic ground state among collinear orders", "method": {"name": "r²SCAN+U (U = 1 eV on V and 2.7 eV on Mo)", "program": "dft", "known_error": "On oxides and halides with a U in our tests, it told rightly whether a magnet has a net moment or is an antiferromagnet in 158 of 184, missed measured ordered moments by 0.3 μB on average, and gave an order to 10 of 11 that really have none. Its competing phases and elements may have used any of our builds. Put on one zero, their energies agreed within 0.13 meV per atom in nine of ten, but about one magnetic run in fifty ended in another state."}, "notes": ["The moments are spins alone, and a site's is that within a sphere whose radius is about 0.4 of its atom's shortest bond. That holds only a third to three quarters of a 4d or 5d ion's spin.", "A label such as O2 counts that element's sites, in the structure's order.", "The gap in r²SCAN+U may be too narrow, but a U on Mo or W can also open a gap in a crystal that is really a metal.", "With a U, an order of the d orbitals can distort a crystal far more than it really does."], "caution": "Some of these results are doubtful; see the notes after them.", "structure": {"cell": {"a": 5.515, "b": 12.696, "c": 5.512, "beta": 90.8}, "sites": [["Sr", "4g", 0, 0.3521, 0], ["Sr", "4h", 0, 0.1458, 0.5], ["V", "2a", 0, 0, 0], ["Mo", "2d", 0, 0.5, 0.5], ["O", "4g", 0, 0.1592, 0], ["O", "4h", 0, 0.3385, 0.5], ["O", "4i", 0.246, 0, 0.7527], ["O", "4i", 0.2563, 0, 0.2554]], "relaxed_in": "r²SCAN+U (U = 1 eV on V and 2.7 eV on Mo)", "starting_structure": "a guess, made by putting other elements into another crystal's structure, and relaxing or resizing it with learned potentials"}, "values": {"magnetic_order": "antiferromagnetic", "kind_of_order_is_decided_in_this_method": true, "net_moment_μB_per_formula_unit": 0.0, "site_moments_μB": {"V": [1.27, -1.27], "Mo": [0.6, -0.6], "O2": [0.04, -0.04], "O4": [0.06, -0.06], "O3": [0.04, -0.04]}, "list_of_orders": [{"order": "the ground state's order (spins opposed in none of the Mo–V pairs at 3.88 Å, all at 3.92 Å and half of the V–V pairs at 6.93 Å)", "energy_meV_per_magnetic_atom": -4.5}, {"order": "spins opposed in none of the Mo–V pairs at 3.88 Å, none at 3.92 Å and all of the V–V pairs at 6.93 Å", "energy_meV_per_magnetic_atom": -1.1}, {"order": "parallel spins", "energy_meV_per_magnetic_atom": 0}, {"order": "spins opposed in all of the Mo–V pairs at 3.88 Å, all at 3.92 Å and all of the V–V pairs at 6.93 Å (0.4 μB on Mo)", "energy_meV_per_magnetic_atom": 68}]}, "ground_state": {"method": "r²SCAN+U", "program": "dft", "energy_above_hull_meV_per_atom": 0}, "notes_on_the_results": {"notes": ["By their coarse meshes of k-points, the list's energies can be several meV off.", "The crystal's relaxation began in space group Cmmm with 14 atoms in the primitive cell, and didn't keep that symmetry.", "The lowest calculated mixture of competing phases rests on the fitted energy of Mo, with which that metal's compounds are usually off by 0.1 eV for each of its atoms, and seldom by over 0.3. Alloys and other metal-rich compounds of Mo are left out in r²SCAN+U, and one of them might lower the mixture.", "Spins are parallel out to 3.87 Å, and opposed in all of the Mo–V pairs at 3.93 Å and in all of the Mo–Mo pairs at 5.51 Å. The spins form alternating (−1 1 1) layers, 3.8 Å apart. The pairs that O bridges at over 140° are Mo–O–V at 3.87 Å (180°), all parallel; and Mo–O–V at 3.93 Å (180°), all opposed.", "This is the lowest state found from ten collinear starts. The list's distances and energies, per V or Mo atom, are from rougher runs with fewer k-points, on the structure relaxed from parallel spins. With the two compared states relaxed and with the full k-points, this state lies 5.6 meV per V or Mo atom below parallel spins. The list leaves out further states, from +5.4 up. In the list, the state at +68 is a metal.", "The electrons with a U may settle in several states, and this is the lowest that a search found in this cell. The orbitals with a U have less symmetry than the starting structure, and the atoms were free to follow. A run that starts from free atoms' orbitals, with high parallel spins, ends instead in a metal. That lies 13 meV per atom above the lowest state that a search of the orbitals finds, with both on a starting guess that a learned potential had relaxed and DFT hadn't."]}}